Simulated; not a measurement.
{"formula": "Rb3K3NiBr8", "space_group": "R-3m", "property": "orbital make-up of the electronic states", "method": {"name": "r²SCAN+U+rVV10 (U = 2.4 eV on Ni), with Löwdin's projections of the states", "program": "our DFT code", "known_error": "In our tests on eleven compounds of Cr to Ni, VASP's U, which acts on other orbitals than our DFT code's, gave the d states 1 to 9 points more of the valence edge, in one made the lowest empty state another band's, and moved the d states' centre up by up to 0.4 eV and the anion's p down by up to 0.6 in the five where those were compared, while another choice of orbitals often changes a share by 10 to 60% of itself."}, "notes": ["Our DFT code projects the states on free atoms' orbitals, made orthogonal by Löwdin's method, and our own script averages over energy, so counts and shares are approximate.", "A shell's centre is the mean energy of the middle 80% of its filled states, over all its element's atoms, and its marks are the means around their 10% and 90% points. Its count includes its share of the bonds, so a formally empty shell has one too.", "Energies are from the valence-band top, and states are counted down to −12 eV, or −17 for Rb 4p, K 3p and Br 4p. A shell may have gaps between its marks, so its centre is a mean and needn't be a level. Weight in a distant band can pull a mark far out, and the centre too.", "The U lowers the filled states of the shell that it acts on and raises the empty ones, so these figures depend on its size.", "The shares of the highest filled and the lowest empty state are means over any states that are degenerate with them. Those within 0.3 eV can differ, since a flatter band nearby can outweigh that state.", "The rest of the states lies in shells that aren't named, such as most elements' outer s, or in no orbital, as between the atoms. Most metals' empty p shells aren't projected on, so their neighbours' counts and shares take in part of that weight.", "These states are calculated without spin–orbit coupling, which would split Br 4p and Rb 4p.", "The remaining notes are on the crystal's structure and ground state.", "In our tests on five chlorides and bromides, the gap in r²SCAN with a U was up to 1.5 eV too narrow.", "r²SCAN+U+rVV10 can choose the wrong magnetic order, or give one to a crystal that really has none."], "caution": "The crystal's structure or ground state is in some doubt; see the notes after the results.", "structure": {"cell": {"a": 9.168, "c": 23.281}, "sites": [["Rb", "9d", 0.5, 0, 0.5], ["K", "9e", 0.5, 0, 0], ["Ni", "3a", 0, 0, 0], ["Br", "6c", 0, 0, 0.2547], ["Br", "18h", 0.136, 0.864, 0.0647]], "relaxed_in": "r²SCAN+U+rVV10 (U = 2.4 eV on Ni)", "starting_structure": "a calculated one from the Alexandria database"}, "values": {"filled_shells": {"Rb 4p": {"electrons_per_atom": 6.0, "centre_eV": -9.13, "lower_mark_eV": -9.2, "upper_mark_eV": -9.0}, "K 3p": {"electrons_per_atom": 6.0, "centre_eV": -11.79, "lower_mark_eV": -11.9, "upper_mark_eV": -11.7}, "Ni 3d": {"electrons_per_atom": 8.3, "centre_eV": -3.02, "lower_mark_eV": -4.6, "upper_mark_eV": -1.1}, "Br 4p": {"electrons_per_atom": 5.7, "centre_eV": -0.87, "lower_mark_eV": -2.1, "upper_mark_eV": -0.2}}, "shares_within_0.3_eV_of_the_valence_band_top_percent": {"Br 4p": 97, "Ni 3d": 2, "the rest": 2}, "shares_within_0.3_eV_of_the_conduction_band_bottom_percent": {"Ni 3d": 81, "Br 4p": 16, "the rest": 3}, "shares_of_the_highest_filled_state_percent": {"Br 4p": 91, "Ni 3d": 8, "the rest": 1}, "shares_of_the_lowest_empty_state_percent": {"Ni 3d": 80, "Br 4p": 13, "the rest": 7}, "other_spins_edge_below_the_valence_band_top_eV": 0.12, "other_spins_edge_above_the_conduction_band_bottom_eV": 1.13, "top_and_bottom_have_opposite_spins": true}, "ground_state": {"method": "r²SCAN+U+rVV10", "program": "our DFT code", "energy_above_hull_meV_per_atom": 52, "magnetic_order": "ferromagnetic", "kind_of_order_is_decided_in_this_method": false}, "notes_on_the_results": {"notes": ["The highest energy at which Rb 4p holds most of the states is −9.00 eV, and the next band begins 4.40 eV above that. The highest energy at which K 3p holds most of the states is −11.65 eV, and the next band begins 2.40 eV above that.", "The remaining notes are on the crystal's structure and ground state.", "The magnetic order is undecided, since the lowest states are too close to rank with confidence. The spins lie 9.2 Å or more apart and hardly couple, so they would be paramagnetic at all but the lowest temperatures."]}, "run_times": {"this_property": ["Our DFT code, r²SCAN+U+rVV10 single point with density of states (15 atoms, 4×4×4 k-mesh, 8×8×8 k-mesh for the density of states, spin-polarised): 62 s on 16 vCPUs (Intel Xeon)."]}}